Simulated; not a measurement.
{"formula": "AgMn5Cl12", "space_group": "C2/m", "property": "Bader charges", "method": {"name": "r²SCAN+U+rVV10 (U = 1.7 eV on Mn), with Bader's analysis of the density", "program": "our DFT code", "known_error": "In our tests on over 100 crystals, our DFT code's and VASP's mean charges of an element differed by 0.01 e in the median, and by about 0.3 e at most, in perchlorates, where our DFT code's match a calculation with all the electrons."}, "notes": ["Sites are numbered by element in the order of the structure's list, and are given only where an element's atoms differ by 0.05 e or more.", "A Bader charge is not an oxidation state: in a salt it's usually smaller, and in an alloy it also counts how the atoms share the space.", "Our own script averages the atoms' charges, and gives any maximum of the density on a bond between two like atoms of a non-metal or metalloid to those atoms.", "The remaining notes are on the crystal's structure and ground state.", "r²SCAN+U+rVV10 can choose the wrong magnetic order, or give one to a crystal that really has none."], "caution": "The crystal's structure or ground state is in some doubt; see the notes after the results.", "structure": {"cell": {"a": 6.344, "b": 11.185, "c": 11.767, "beta": 80.78}, "sites": [["Ag", "2a", 0, 0, 0], ["Mn", "2d", 0, 0.5, 0.5], ["Mn", "4g", 0, 0.3278, 0], ["Mn", "4h", 0, 0.1671, 0.5], ["Cl", "4i", 0.1304, 0, 0.6195], ["Cl", "4i", 0.2912, 0, 0.1163], ["Cl", "8j", 0.1308, 0.3337, 0.6195], ["Cl", "8j", 0.2173, 0.1741, 0.8754]], "relaxed_in": "r²SCAN+U+rVV10 (U = 1.7 eV on Mn)", "starting_structure": "a calculated one from the Alexandria database"}, "values": {"mean_charges_e": {"Ag": 0.83, "Mn": 1.45, "Cl": -0.67}, "charges_of_unlike_sites_e": {"Cl1": -0.72, "Cl2": -0.57, "Cl3": -0.72, "Cl4": -0.65}, "mean_basin_volumes_Å3": {"Ag": 16.4, "Mn": 11.2, "Cl": 28.3}}, "ground_state": {"method": "r²SCAN+U+rVV10", "program": "our DFT code", "energy_above_hull_meV_per_atom": 11, "magnetic_order": "antiferromagnetic"}, "notes_on_the_results": {"notes": ["The remaining notes are on the crystal's structure and ground state.", "The crystal's relaxation moved far from the starting structure.", "The crystal has moments on Ag, which has no U, and in our tests on such compounds so narrow a gap in r²SCAN+U+rVV10 was typically a seventh of HSE06's."]}, "run_times": {"this_property": ["Our DFT code, r²SCAN+U+rVV10 single point with Bader charges (36 atoms, 54 k-points, spin-polarised): 1.8 min on 16 vCPUs (Intel Xeon)."]}}